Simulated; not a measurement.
{"conductor": "Rh (fcc)", "boundary": "Σ3 (111)[1-10] symmetric tilt boundary (the coherent twin)", "disorientation_deg": 60.0, "guest": "Sn", "series": ["The resistance that guests add to the Σ3 (111)[1-10] symmetric tilt boundary of Rh (fcc)", "The resistance that Sn adds to conductors' grain boundaries"], "method": "Landauer transmission at zero bias between two semi-infinite perfect crystals, from plane-wave PAW DFT in our DFT code, in r²SCAN, PBEsol and LAK (the meta-GGA of Lebeda, Aschebrock and Kümmel), all on one structure. The junction's potential comes from a slab of 69 atoms, with about 15 Å or more of each crystal, k-points that span 38 Å or more, a Gaussian smearing of 0.1 eV and no search for lower electronic states. Each crystal's potential comes from a bulk run of its own. The plane waves fade out smoothly around 450 eV in r²SCAN, 360 eV in PBEsol and 570 eV in LAK. The conductance per area, G, is averaged over the electrons' energies at 300 K, with the atoms at rest, and is summed over 689 inequivalent k-points in r²SCAN, which the program refined. With G₁ and G₂ the perfect crystals' ballistic conductances, the specific resistance is 1/G − (1/G₁ + 1/G₂)/2, a formula that takes the arriving electrons' directions to be randomised. 1 fΩ m² is 10⁻¹⁵ Ω m². Those sizes and methods are of the cell with 5.33 guests per nm². The clean boundary has the same cutoffs, in its own repeat.", "structure_found_by": "The clean boundary is flat, ordered and at 0 K. 3,485 trials on interatomic potentials, ranked by the learned potential PET-MAD, proposed its forms. r²SCAN relaxed the best in a periodic bicrystal, whose boundaries are about 13 Å apart, and this is the lowest that ended soundly, or the simplest that ties with it. It was then set between two perfect crystals at r²SCAN's lattice, which were held at the offset of that bicrystal's grains, and r²SCAN relaxed the 20 Å between them again, in a slab with about 7 Å or more of each. At 1.33 guests per nm², a learned potential proposed the guest's sites, r²SCAN relaxed 2 of them, and the lowest sound one was taken. Each denser cell starts from that site in a smaller repeat, with no new search, so it needn't be the lowest form at its coverage, and whether it would form wasn't calculated. Every cell was relaxed as a bicrystal with guests at one of its two boundaries, whose grains could part and slide, and then between perfect crystals as the clean one was. The guests are an ordered array, and not a random one. The dilute guest had no moment over 0.1 μB, so no cell has spin.", "tests": "On 15 ordered grain boundaries in 11 conductors, 25 Å of each crystal in the slab changed the resistance by at most 0.5%. Relaxing a region about 10 Å thicker around each of those boundaries changed its resistance by at most 2%. As a second code, SIESTA with TBtrans repeated 200 of our smaller ordered boundaries in PBEsol, on the same structures and by the same formula. Of those, 95 had a guest, and 183 were drawn at random. It gave no result on 2 more. Our DFT code's whole resistance differed from SIESTA's by a median 1.3%, and by at most 20%. In seven null tests, in which the guest was the host's own atom in a shaken supercell, the resistance came within 1.5% of the clean boundary's, and our margin for a real change is twice that. Without the refined run, what the guests add in the main method moved by a median 0.2% of the clean boundary's resistance, and by at most 3%, in 51 cells of 19 cases. A null test at copper's coherent twin was then 3.6% off, so without that run the margin is 7% at a boundary that reflects under a tenth.", "lab_check": "We found no usable measurement of what a known amount of an impurity adds to a boundary's resistance. On elemental metals' clean boundaries this method missed its lab check, as in earlier studies, since real polycrystals resisted up to several times as much.", "the_dilute_site": {"about": "In r²SCAN, PBEsol and RPBE, on r²SCAN's structures, scaled to each method's lattice, at a fixed length and at 0 K. A negative energy favours the boundary over the guest's lowest site in the bulk. In 20 tests, twice the area moved such an energy by about 0.04 eV on average (3 to 6% of the mean size), and by 0.2 eV at most. The lab check above isn't of these energies.", "sort": "in place of Rh", "distance_from_the_boundary's_plane_A": 2.19, "segregation_energy_eV": {"r²SCAN": -0.04, "PBEsol": -0.04, "RPBE": -0.03}}, "by_coverage": [{"guests_per_nm2": 1.33, "guests'_spacing_along_their_rows_and_between_those_A": [9.3, 8.1], "doubts": ["Some of these results are doubtful; see the notes after them."], "results": {"r²SCAN": {"specific_resistance_fOhm_m2": 0.156, "conductance_per_fOhm_m2": 1.646, "perfect_crystal's_ballistic_conductance_per_fOhm_m2": 2.21, "percent_of_channels_reflected": 25.6, "program's_estimate_of_the_k_sum's_error_in_the_conductance_percent": 0.7}, "PBEsol": {"specific_resistance_fOhm_m2": 0.159, "conductance_per_fOhm_m2": 1.631, "perfect_crystal's_ballistic_conductance_per_fOhm_m2": 2.2, "percent_of_channels_reflected": 25.9, "program's_estimate_of_the_k_sum's_error_in_the_conductance_percent": 0.7}, "LAK": {"specific_resistance_fOhm_m2": 0.15, "conductance_per_fOhm_m2": 1.675, "perfect_crystal's_ballistic_conductance_per_fOhm_m2": 2.24, "percent_of_channels_reflected": 25.1, "program's_estimate_of_the_k_sum's_error_in_the_conductance_percent": 0.8}}, "clean_boundary's_specific_resistance_fOhm_m2": {"r²SCAN": 0.0737, "PBEsol": 0.0779, "LAK": 0.0672}, "added_resistance_fOhm_m2": {"r²SCAN": 0.0819, "PBEsol": 0.0806, "LAK": 0.0828}, "added_as_percent_of_the_clean": {"r²SCAN": 111, "PBEsol": 104, "LAK": 123}, "agreement": "All 3 methods with a value have it raise the resistance, by 104% to 123%.", "in_r²SCAN": {"guest's_neighbours_within_1.25_times_its_shortest_bonds_A": {"Rh": [2.72, 2.72, 2.72, 2.72, 2.72, 2.72, 2.73, 2.73, 2.73, 2.74, 2.74, 2.74]}, "widening_over_the_clean_boundary_A": 0.04, "grains'_slide_from_the_start_A": 0.0, "largest_change_in_a_distance_under_3.5_A_from_the_start_A": 0.0, "guest's_Bader_charge_e": 0.92}, "notes_on_the_results": {"doubts": ["In r²SCAN and PBEsol and LAK this cell or the clean one lacks the second, refined self-consistent run, so their difference is less sure."]}}, {"guests_per_nm2": 3.2, "guests'_spacing_along_their_rows_and_between_those_A": [4.7, 6.7], "doubts": ["Some of these results are doubtful; see the notes after them."], "results": {"r²SCAN": {"specific_resistance_fOhm_m2": 0.3, "conductance_per_fOhm_m2": 1.33, "perfect_crystal's_ballistic_conductance_per_fOhm_m2": 2.21, "percent_of_channels_reflected": 39.9, "program's_estimate_of_the_k_sum's_error_in_the_conductance_percent": 0.7}, "PBEsol": {"specific_resistance_fOhm_m2": 0.302, "conductance_per_fOhm_m2": 1.323, "perfect_crystal's_ballistic_conductance_per_fOhm_m2": 2.2, "percent_of_channels_reflected": 39.9, "program's_estimate_of_the_k_sum's_error_in_the_conductance_percent": 0.7}, "LAK": {"specific_resistance_fOhm_m2": 0.299, "conductance_per_fOhm_m2": 1.341, "perfect_crystal's_ballistic_conductance_per_fOhm_m2": 2.24, "percent_of_channels_reflected": 40.1, "program's_estimate_of_the_k_sum's_error_in_the_conductance_percent": 0.7}}, "clean_boundary's_specific_resistance_fOhm_m2": {"r²SCAN": 0.0737, "PBEsol": 0.0779, "LAK": 0.0672}, "added_resistance_fOhm_m2": {"r²SCAN": 0.227, "PBEsol": 0.224, "LAK": 0.231}, "added_as_percent_of_the_clean": {"r²SCAN": 308, "PBEsol": 287, "LAK": 344}, "agreement": "All 3 methods with a value have it raise the resistance, by 287% to 344%.", "in_r²SCAN": {"guest's_neighbours_within_1.25_times_its_shortest_bonds_A": {"Rh": [2.7, 2.7, 2.7, 2.7, 2.74, 2.74, 2.74, 2.75, 2.75, 2.75, 2.76, 2.76]}, "widening_over_the_clean_boundary_A": 0.1, "grains'_slide_from_the_start_A": 0.0, "largest_change_in_a_distance_under_3.5_A_from_the_start_A": 0.08, "guest's_Bader_charge_e": 0.9}, "notes_on_the_results": {"doubts": ["In r²SCAN and PBEsol and LAK this cell or the clean one lacks the second, refined self-consistent run, so their difference is less sure."]}}, {"guests_per_nm2": 5.33, "guests'_spacing_along_their_rows_and_between_those_A": [4.7, 4.0], "doubts": ["Some of these results are doubtful; see the notes after them."], "results": {"r²SCAN": {"specific_resistance_fOhm_m2": 0.383, "conductance_per_fOhm_m2": 1.201, "perfect_crystal's_ballistic_conductance_per_fOhm_m2": 2.22, "percent_of_channels_reflected": 46.0, "program's_estimate_of_the_k_sum's_error_in_the_conductance_percent": 0.9}, "PBEsol": {"specific_resistance_fOhm_m2": 0.384, "conductance_per_fOhm_m2": 1.195, "perfect_crystal's_ballistic_conductance_per_fOhm_m2": 2.21, "percent_of_channels_reflected": 45.9, "program's_estimate_of_the_k_sum's_error_in_the_conductance_percent": 0.9}, "LAK": {"specific_resistance_fOhm_m2": 0.39, "conductance_per_fOhm_m2": 1.194, "perfect_crystal's_ballistic_conductance_per_fOhm_m2": 2.23, "percent_of_channels_reflected": 46.5, "program's_estimate_of_the_k_sum's_error_in_the_conductance_percent": 0.9}}, "clean_boundary's_specific_resistance_fOhm_m2": {"r²SCAN": 0.0737, "PBEsol": 0.0779, "LAK": 0.0672}, "added_resistance_fOhm_m2": {"r²SCAN": 0.309, "PBEsol": 0.306, "LAK": 0.322}, "added_as_percent_of_the_clean": {"r²SCAN": 420, "PBEsol": 393, "LAK": 480}, "agreement": "All 3 methods with a value have it raise the resistance, by 393% to 480%.", "in_r²SCAN": {"guest's_neighbours_within_1.25_times_its_shortest_bonds_A": {"Rh": [2.69, 2.69, 2.69, 2.69, 2.69, 2.69, 2.75, 2.75, 2.75, 2.77, 2.77, 2.77]}, "widening_over_the_clean_boundary_A": 0.16, "grains'_slide_from_the_start_A": 0.0, "largest_change_in_a_distance_under_3.5_A_from_the_start_A": 0.06, "guest's_Bader_charge_e": 0.9}, "notes_on_the_results": {"doubts": ["In r²SCAN and PBEsol and LAK this cell or the clean one lacks the second, refined self-consistent run, so their difference is less sure."]}}], "the_boundary": {"about": "In r²SCAN, for the clean boundary in the periodic bicrystal. A bond joins atoms within 3.24 Å. An atom is disturbed if its neighbours lie, as a root mean square, over a tenth of the shortest bond from their places in either grain. So small an energy is sensitive to the k-points. ", "lattice_constants_A": [3.801, 3.801, 3.801], "energy_J_m2": 0.133, "excess_volume_A3_per_A2": 0.0, "repeat's_area_A2": 6.3, "the_boundary's_plane_is": "a mirror", "disturbed_atoms_per_nm2": 16.0, "net_bonds_missing_per_nm2": 0.0, "shortest_distances_A": {"bicrystal": {"Rh–Rh": 2.68}, "bulk": {"Rh–Rh": 2.69}}}, "structure_at_5.33_guests_per_nm2": {"guest's_place_among_the_atoms_between_counted_from_0": 11, "repeat_in_the_plane_A": [[4.0312, 2.3274, 0.0], [-4.0312, 2.3274, 0.0]], "lower_crystal": {"fills_the_heights_below_A": 3.273, "vectors_A": [[1.3437, -2.3274, 0.0], [2.6874, 0.0, 0.0], [1.3437, -0.7758, 2.1943]], "atoms_A": [["Rh", 0.67, 3.493, 6.565]]}, "atoms_between_A": [["Rh", 3.357, 1.941, 4.367], ["Rh", -2.017, 1.941, 4.394], ["Rh", 0.67, 1.941, 4.367], ["Rh", 0.673, 3.495, 6.565], ["Rh", 2.014, 1.162, 6.565], ["Rh", -0.677, 1.167, 6.565], ["Rh", -0.659, 2.726, 8.766], ["Rh", 0.655, 0.398, 8.766], ["Rh", 2.014, 2.7, 8.766], ["Rh", 3.358, 1.941, 11.017], ["Rh", 0.67, 1.941, 11.017], ["Sn", -2.017, 1.941, 11.051], ["Rh", 0.641, 3.476, 13.301], ["Rh", 2.014, 1.2, 13.301], ["Rh", -0.643, 1.148, 13.301], ["Rh", -2.017, 1.942, 15.483], ["Rh", 3.358, 1.941, 15.513], ["Rh", 0.67, 1.942, 15.513], ["Rh", -0.675, 2.716, 17.686], ["Rh", 0.672, 0.389, 17.686], ["Rh", 2.014, 2.72, 17.686], ["Rh", 0.67, 3.493, 19.882], ["Rh", 2.014, 1.166, 19.882], ["Rh", -0.673, 1.166, 19.882], ["Rh", 3.358, 1.941, 22.078], ["Rh", 0.67, 1.941, 22.078], ["Rh", -2.017, 1.941, 22.075]], "upper_crystal": {"fills_the_heights_above_A": 23.18, "vectors_A": [[-1.3437, 2.3274, 0.0], [-2.6874, 0.0, 0.0], [-1.3437, 0.7758, 2.1943]], "atoms_A": [["Rh", 0.67, 3.493, 19.889]]}}, "notes_on_the_results": {"doubts": ["In r²SCAN the guest hardly binds to this boundary, if at all, so it wouldn't gather there. Its site lies 2.2 Å from the plane."]}, "run_times": ["r²SCAN relaxation between two leads, in our DFT code, 2 runs (15 to 45 atoms): 10 to 115 s each on 16 vCPUs (AMD EPYC, Intel Xeon 6975P-C).", "r²SCAN relaxation of a bicrystal and its third vector, in our DFT code, 2 runs (144 atoms): 47 to 150 s each on 32 vCPUs (AMD EPYC, AMD EPYC 9755).", "r²SCAN relaxation between two leads, in our DFT code, 2 runs (75 to 180 atoms): 84 to 721 s each on 32 vCPUs (AMD EPYC, Intel Xeon).", "r²SCAN transmission in our DFT code (276 atoms): 505 s on one H100.", "PBEsol transmission in our DFT code (276 atoms): 537 s on one H100.", "LAK transmission in our DFT code (276 atoms): 541 s on one H100.", "r²SCAN transmission in our DFT code, 2 runs (23 to 69 atoms): 173 to 972 s each on 16 vCPUs (AMD EPYC 9755, Intel Xeon).", "PBEsol transmission in our DFT code, 2 runs (23 to 69 atoms): 87 to 661 s each on 16 vCPUs (AMD EPYC).", "LAK transmission in our DFT code, 2 runs (23 to 69 atoms): 253 to 721 s each on 16 vCPUs (AMD EPYC, Intel Xeon 6975P-C).", "r²SCAN relaxation of a bicrystal and its third vector, in our DFT code, 4 runs (36 to 60 atoms): 12 to 113 s each on 16 vCPUs (AMD EPYC 9755, Intel Xeon 6975P-C).", "r²SCAN transmission in our DFT code (115 atoms): 943 s on 32 vCPUs (AMD EPYC).", "PBEsol transmission in our DFT code (115 atoms): 902 s on 32 vCPUs (AMD EPYC).", "LAK transmission in our DFT code (115 atoms): 1,154 s on 32 vCPUs (AMD EPYC)."]}